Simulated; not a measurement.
{"formula": "Ta2Cr4Ge3C3", "space_group": "C2/c", "property": "orbital make-up of the electronic states", "method": {"name": "r²SCAN, with Löwdin's projections of the states", "program": "our DFT code", "known_error": "In our tests on 61 crystals, our DFT code and VASP agreed within 0.05 eV on a centre and 1 point on a share nine times in ten, but another choice of orbitals often changes a share by 10 to 60% of itself, and typically moves a centre by 0.1 eV, or by 0.3 for an early metal's d and 0.7 for a metal's p."}, "notes": ["Our DFT code projects the states on free atoms' orbitals, made orthogonal by Löwdin's method, and our own script averages over energy, so counts and shares are approximate.", "A shell's centre is the mean energy of the middle 80% of its filled states, over all its element's atoms, and its marks are the means around their 10% and 90% points. Its count includes its share of the bonds, so a formally empty shell has one too.", "Energies are from the Fermi level, and states are counted down to −17 eV. A shell may have gaps between its marks, so its centre is a mean and needn't be a level. Weight in a distant band can pull a mark far out, and the centre too.", "Densities of states are of both spins, and are converged to about 5%, except beside narrow peaks and in dips. Those at the Fermi level are averaged over about 0.1 eV, so beside a steep edge they take in its tail.", "The rest of the states lies in shells that aren't named, such as most elements' outer s, or in no orbital, as between the atoms. Most metals' empty p shells aren't projected on, so their neighbours' counts and shares take in part of that weight.", "These states are calculated without spin–orbit coupling, which would split Ta 5d.", "The remaining notes are on the crystal's structure and ground state.", "r²SCAN puts the magnetic metals Cr, Fe and Co too low in energy beside many of their compounds, so one that has been made can seem unstable, most of all where that element is among its competing phases.", "A non-collinear magnetic order, of which none was calculated, may be lower.", "r²SCAN can give a metal moments that are too large, or that the real one lacks, and can choose the wrong order."], "caution": "The crystal's structure or ground state is in some doubt; see the notes after the results.", "values": {"filled_shells": {"Ta 5d": {"electrons_per_atom": 3.9, "centre_eV": -4.04, "lower_mark_eV": null, "upper_mark_eV": -0.9}, "Cr 3d": {"electrons_per_atom": 5.1, "centre_eV": -2.75, "lower_mark_eV": -6.5, "upper_mark_eV": -0.6}, "Ge 4s": {"electrons_per_atom": 1.4, "centre_eV": -9.34, "lower_mark_eV": -11.8, "upper_mark_eV": -4.7}, "Ge 4p": {"electrons_per_atom": 2.8, "centre_eV": -3.97, "lower_mark_eV": null, "upper_mark_eV": -1.3}, "C 2p": {"electrons_per_atom": 3.3, "centre_eV": -4.92, "lower_mark_eV": -6.6, "upper_mark_eV": -2.8}}, "states_at_the_fermi_level_per_eV_per_atom": 0.55, "mean_states_per_eV_per_atom_in_ranges_from_the_fermi_level": {"−1.5 to 0 eV": 0.51, "−0.3 to 0 eV": 0.55, "0 to 0.3 eV": 0.59, "0 to 1.5 eV": 0.61}, "shares_at_the_fermi_level_percent": {"Cr 3d": 67, "Ta 5d": 18, "Ge 4p": 7, "C 2p": 4, "Ge 4s": 1, "the rest": 3}, "states_at_the_fermi_level_per_eV_per_atom_of_its_element": {"Ta 5d": 0.61, "Cr 3d": 1.12, "Ge 4s": 0.017, "Ge 4p": 0.16, "C 2p": 0.087}}, "structure": {"cell": {"a": 9.245, "b": 5.336, "c": 12.41, "beta": 104.38}, "sites": [["Ta", "8f", 0.0507, 0.084, 0.8993], ["Cr", "8f", 0.1117, 0.4178, 0.0863], ["Cr", "8f", 0.2207, 0.4155, 0.4139], ["Ge", "4e", 0, 0.5428, 0.25], ["Ge", "8f", 0.1867, 0.1039, 0.2496], ["C", "4c", 0.25, 0.25, 0], ["C", "8f", 0.084, 0.2518, 0.5002]], "relaxed_in": "r²SCAN", "starting_structure": "a calculated one from the Open Quantum Materials Database"}, "ground_state": {"method": "r²SCAN", "program": "our DFT code", "energy_above_hull_meV_per_atom": 52, "magnetic_order": "antiferromagnetic"}, "notes_on_the_results": {"notes": ["Part of Ta 5d lies far down, among the s bands, which pull its lower mark down to −9.6 eV, so that isn't given as a value.", "Part of Ge 4p lies far down, among the s bands, which pull its lower mark down to −8.5 eV, so that isn't given as a value.", "Within 1.5 eV of the Fermi level the density of states, per eV and atom and averaged over about 0.1 eV, is highest (0.76) at +1.15 eV. Within 1.5 eV of the Fermi level it is lowest (0.35) at −0.70 eV.", "The remaining notes are on the crystal's structure and ground state.", "Against the structure on which the magnetic orders were first compared, the lowest one's relaxation strains the crystal by up to 3.3% and shifts atoms by up to 0.05 Å."]}, "run_times": {"this_property": ["Our DFT code, r²SCAN single point with density of states (24 atoms, 8×8×8 k-mesh, 14×14×14 k-mesh for the density of states, spin-polarised): 42 min on 16 vCPUs (Intel Xeon)."]}}